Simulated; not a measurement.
{"formula": "Pd2Be", "space_group": "I4/mmm", "property": "surface energy and work function", "of": {"face": "(1 0 3)", "termination": "Pd, with Be at 0.14 Å beneath it as cut"}, "method": {"name": "r²SCAN on a slab", "program": "dft", "known_error": "In our r²SCAN tests, work functions were 0.2 eV too low on average and up to 0.7 (37 faces of 16 crystals), and five elements' mean surface energies within 21% of measurement; compounds' are untested."}, "notes": ["The surface stress is rough: in our test on one face of a metal, it went from 0.8 to 1.9 N/m with the mesh and the thickness.", "The cut breaks 28.3 Pd–Pd (2.75 to 2.85 Å), 22.7 Pd–Be (2.40 Å) and 5.7 Be–Be (2.75 Å) bonds per nm², for the two new faces together.", "The slab is bare and stoichiometric. A learned potential (PET-OMat) chose its cut and starting positions, from which r²SCAN relaxed it. A reconstruction may have been missed, and no other thickness was tried."], "caution": "The crystal's structure or ground state is in some doubt; see the notes after the results.", "values": {"surface_energy_J_per_m2": 1.71, "work_function_eV": 4.88, "tensile_surface_stress_averaged_over_directions_N_per_m": 2.0, "outer_atoms_move_out_from_slab_middle_A": {"Pd": -0.04}}, "structure": {"cell": {"a": 2.754, "c": 9.789}, "sites": [["Pd", "4e", 0, 0, 0.3563], ["Be", "2a", 0, 0, 0]], "relaxed_in": "r²SCAN", "starting_structure": "a calculated one from the Materials Project", "slab": {"atoms": 21, "thickness_A": 14.7, "surface_cell": {"a": 2.75, "b": 6.55, "gamma": 102.1}}}, "ground_state": {"method": "r²SCAN", "program": "dft", "energy_above_hull_meV_per_atom": 0, "magnetic_order": "none"}, "notes_on_the_results": {"notes": ["The remaining notes are on the crystal's structure and ground state.", "Learned potentials relaxed some other structures of this formula and put them higher, and DFT didn't calculate them, so one may still be lower."]}, "run_times": {"this_property": ["The learned potential PET-OMat, first guess at the structure, which DFT may not use (3 atoms): 8 s on 4 vCPUs (AMD EPYC).", "The learned potential PET-OMat, screening and relaxations of candidate slabs, 3 runs (at most 112 atoms): from 21 s (1 face) to 87 s (13 faces) on 16 vCPUs, summing to 2.1 min.", "r²SCAN relaxation in a fixed cell (9 atoms, 196 k-points, cell with vacuum, 3 steps): 16 s on 4 vCPUs (AMD EPYC).", "r²SCAN relaxation in a fixed cell, 3 runs (cell with vacuum): from 24 s (18 atoms, 98 k-points, 4 steps) to 53 s (36 atoms, 56 k-points, 3 steps) on 16 vCPUs (AMD EPYC), summing to 1.8 min.", "r²SCAN single point, 5 runs: from 20 s (9 atoms, 400 k-points, cell with vacuum) to 45 s (6 atoms, 3,000 k-points) on 4 vCPUs (AMD EPYC), summing to 3.0 min.", "r²SCAN single point, 3 runs (cell with vacuum): from 32 s (21 atoms, 180 k-points) to 68 s (36 atoms, 120 k-points) on 16 vCPUs (AMD EPYC), summing to 2.3 min.", "Together these used 1.9 vCPU-hours.", "These runs were for 4 cuts of its faces together."]}}